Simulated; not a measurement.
{"formula": "Sr3InRhO6", "space_group": "R-3c", "property": "point defect", "of": {"defect": "Sn on In's site"}, "method": {"name": "HSE06 supercell at one k-point, with the atoms held where r²SCAN left them after a search in PBEsol, and corrected for its size", "program": "VASP 6.6.1, with our DFT code for the band gap and the permittivities, and pydefect 0.10.1 for the correction"}, "notes": ["Charges from +1 to −1 were calculated, in a supercell of 66 atoms whose images lie 9.6 Å apart. There, at one mean-value k-point, away from Γ, VASP relaxed ten defect structures with PBEsol, and then, with r²SCAN, the best at each charge that the defect held. A relaxation stops, often at its first step in the second functional, once it is predicted to gain under 4 meV more in the first or 8 meV in the second, and that gain is counted. One that runs out of steps may have up to 50 meV left. The size correction (after Kumagai and Oba) uses a static permittivity of 12.1 to 13.8 by axis.", "Only the nearest neighbours are listed, so longer bonds may be left out.", "In such a compound of Rh, HSE06's gap may be too wide as well as too narrow, and the levels' depths err with it.", "The remaining notes are on the crystal's structure and ground state.", "The gap of an oxide of Zn, Cd, In or tetravalent Sn in r²SCAN is often half the real one."], "caution": "Some of these results are doubtful; see the notes after them.", "values": {"host_band_gap_eV": 3.32, "stable_charges": null, "transition_levels": [{"charges": "+1/-1", "above_valence_band_eV": null, "below_conduction_band_eV": null}]}, "structure": {"cell": {"a": 9.631, "c": 11.425}, "sites": [["Sr", "18e", 0.3694, 0, 0.25], ["In", "6a", 0, 0, 0.25], ["Rh", "6b", 0, 0, 0], ["O", "36f", 0.0206, 0.1748, 0.385]], "relaxed_in": "r²SCAN", "starting_structure": "a calculated one from the Materials Project"}, "ground_state": {"method": "r²SCAN", "program": "our DFT code", "energy_above_hull_meV_per_atom": 0, "magnetic_order": "none"}, "notes_on_the_results": {"notes": ["VASP then ran HSE06 on three of the defect's structures and on the perfect cell, with the atoms held. Those are the states that were stable in r²SCAN or might become so, and the hybrid hasn't tested any other charge. The valence-band top is the perfect cell's highest level, moved by r²SCAN's step from its k-point to the true top, and the gap of 3.3 eV is HSE06's by our DFT code.", "As the Fermi level rises through the gap, the defect's charge seems to go from +1 to −1. (+1/−1) isn't settled: at a charge of 0, the study in r²SCAN, with self-interaction taken out, traps its electron, and the hybrid binds it less than that study does, and by under 0.6 eV if at all, on a structure from that study. Whatever that state's energy, the charges +1 and −1 cross 2.70 eV above the valence-band top and 0.62 eV below the conduction-band bottom, so the donor level is at least that deep. The charge of −1 may not be stable at all, since the state at a charge of 0 may lie lower.", "Counting from the valence-band top, the study from r²SCAN's energies, in the same gap, has (+1/0) at 2.29 eV; (0/−1) unsettled at 3.03 eV. That study's energy at a charge of 0 isn't plain r²SCAN's, whose self-interaction tends to spread a carrier. The trapped electron's energy is taken from its orbital, as calculated in the same structure without that carrier.", "At a charge of +1, it has 6 O at 2.12 Å, where In had 6 O at 2.22 Å. At a charge of −1, it has 6 O at 2.42 Å and 2 Rh at 2.90 Å, where In had 6 O at 2.22 Å and 2 Rh at 2.86 Å.", "With self-interaction taken out, the study in r²SCAN traps an electron 1.03 eV from the conduction-band bottom, at a charge of 0. Methods can differ by half an eV or more on such a carrier, even on one structure.", "These further numbers aren't settled. A state at a charge of 0 isn't counted, since a carrier is bound less than in r²SCAN with its self-interaction taken out. If it is counted, then by HSE06's own states, at +1, 0 and −1, the metastable (+1/0) lies 0.51 eV below the conduction-band bottom."], "on_the_method": {"known_error": "Twenty donors' levels were 0.13 eV from measured ones on average, but the eight deeper than 0.1 eV were 0.3 off and the worst 1.2."}}, "run_times": {"this_property": ["Our DFT code, r²SCAN single point (22 atoms, 32 k-points): 10 s on 4 vCPUs (AMD EPYC).", "Our DFT code, HSE06 single point (22 atoms, 32 k-points): 38 s on 16 vCPUs (AMD EPYC).", "Our DFT code, r²SCAN single point with band energies (22 atoms, 54 k-points, bands at 4 k-points): 15 s on 4 vCPUs (AMD EPYC).", "Our DFT code, r²SCAN DFPT Γ-point phonons, permittivity and Born charges with their ground state (22 atoms, 54 k-points, further k-points of its own for the field's response): 60 s on 16 vCPUs (AMD EPYC).", "pydefect, finite-size charge corrections, 17 runs: 2 to 3 s each on 4 vCPUs (AMD EPYC), summing to 46 s.", "Its runs, timed or not, include those on the perfect crystal, and the semilocal search for the defect's structures."]}}